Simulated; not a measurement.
{"formula": "EuSe", "space_group": "Fm-3m", "property": "relaxed structure and ground state", "method": {"name": "revPBE", "program": "dft", "in_general": "The crystal is relaxed with density functional theory in a plane-wave PAW code, using revPBE, a GGA functional, with spin. DFT starts from a learned potential's guess (PET-MAD or PET-OMat) where that lies near the starting structure, and from the starting structure too where the guess goes far. A few collinear magnetic orders are tried wherever a moment survives, and the relaxation keeps the starting symmetry unless such an order lowers it. All this is at 0 K, for perfectly ordered crystals, without zero-point energy, spin–orbit coupling, a Hubbard U or long-range dispersion forces.", "caveats": ["The ground state's runs didn't search the filling of the open d or f shell, so a state of lower energy, perhaps with a gap, may have been missed."]}, "notes": ["Eu's 4f electrons are in the valence. Functionals often place such levels poorly, and we haven't tested revPBE on them."], "values": {"volume_Å3_per_atom": 29.59, "density_g_per_cm3": 6.48, "formation_energy_eV_per_atom": -1.982, "band_gap_eV": 0.0, "magnetic_order": "ferromagnetic", "net_spin_moment_μB_per_formula_unit": 7.0, "largest_atomic_spin_moment_μB": 6.82}, "structure": {"cell": {"a": 6.186}, "sites": [["Eu", "4a", 0, 0, 0], ["Se", "4b", 0.5, 0.5, 0.5]], "relaxed_in": "revPBE", "starting_structure": "a measured one from the Crystallography Open Database", "before_relaxation": {"space_group": "Fm-3m", "cell": {"a": 6.191}, "sites": [["Eu", "4a", 0, 0, 0], ["Se", "4b", 0.5, 0.5, 0.5]]}}, "measured": ["Measured at an unlisted temperature: a = 6.191 Å (Wyckoff, Crystal Structures, volume 1, 1963; COD 9008634). The relaxed volume is 0.2% smaller."], "notes_on_the_results": {"notes": ["Relaxed EuSe: space group Fm-3m, 2 atoms in the primitive cell, 29.59 Å³ per atom, 6.48 g/cm³", "Neighbours: Eu has 6 Se at 3.09 Å [EuSe₆ octahedron]. Se has 6 Eu at 3.09 Å.", "Formation energy: −1.982 eV per atom, from bcc Eu (space group Im-3m, antiferromagnetic in revPBE) and trigonal Se (space group P3_121).", "Magnetism: ferromagnetic, with a net moment of 7.00 μB per formula unit (μ₀M = 1.379 T). The pairs that Se bridges at over 140° are Eu–Se–Eu at 6.19 Å (180°). The moments within atomic spheres, whose radii are about 0.4 of each atom's shortest bond and so grow with it, are Eu 6.82, Se −0.07 μB.", "This is the lowest state found from five collinear starts. On the structure relaxed from parallel spins, rougher runs with fewer k-points give the states these energies in meV per Eu, by the share of Eu–Eu pairs that are opposed: parallel, 0; 1/4 at 4.37 Å and half at 6.18 Å, +15.0; 2/3 at 4.37 Å and none at 6.18 Å, +24; half at 4.37 Å and all at 6.18 Å, +26. With each relaxed and with the full k-points, the best other state of short period lies 24 meV per Eu higher. An order that turns over less often, as with two layers up and two down, or unevenly, as with one spin in four, lies closer to parallel spins, at +14.8 meV per Eu with the full k-points, but isn't counted as the best other state. The list leaves out further states, from +28 up.", "Band gap (revPBE): none, so it is a metal. The density of states at the Fermi level, averaged over about 0.1 eV, is 0.32 per eV per atom. Its spin polarisation is 97%, in favour of the majority spin. It is on the verge of being a half-metal, and isn't counted as one: the minority spin has a gap of 2.31 eV, with the Fermi level within 0.05 eV of its upper edge."]}, "run_times": {"this_calculation": ["revPBE single point, 6 runs (spin-polarised): from 1 s (2 atoms, 6×6×6 k-mesh) to 29 s (8 atoms, 256 k-points, light settings) on 4 vCPUs (Intel Xeon), summing to 76 s.", "revPBE single point (8 atoms, 1,024 k-points, spin-polarised): 21 s on 16 vCPUs (Intel Xeon).", "revPBE relaxation, 3 runs (2 atoms, spin-polarised): from 14 s (15×15×15 k-mesh, 3 steps) to 18 s (12×12×12 k-mesh, 5 steps) on 4 vCPUs (Intel Xeon), summing to 48 s.", "revPBE relaxation (4 atoms, 2,048 k-points, spin-polarised, 4 steps): 25 s on 16 vCPUs (Intel Xeon).", "revPBE single point with band energies, 3 runs (2 atoms, 16×16×16 k-mesh, spin-polarised): from 7 s (bands at 12 k-points) to 10 s (bands at 132 k-points) on 4 vCPUs (Intel Xeon), summing to 25 s.", "Together these used 22 vCPU-minutes."]}}